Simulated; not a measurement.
{"formula": "TlAc(PO4)2", "space_group": "R-3", "property": "spin–orbit splittings at the band edges", "method": {"name": "r²SCAN with spin–orbit coupling", "program": "dft", "known_error": "In our tests on 11 semiconductors with no atom heavier than tellurium, r²SCAN's split-off energies were typically 5% under the measured ones (in Carrier and Wei, arXiv:cond-mat/0403409), while its gaps are usually too narrow, and its spin splittings have had only one test against measurement (Sakano et al., arXiv:1205.3005)."}, "notes": ["The bands, and so the gap, were made self-consistent with spin–orbit coupling, with no atom moved.", "The crystal has an inversion, which with time reversal keeps every level twofold, so no band's spins are split.", "Coordinates of k are in the reciprocal axes of the conventional cell.", "The remaining notes are on the crystal's structure and ground state.", "The gap in r²SCAN is typically 20 to 30% too narrow, by our tests."], "values": {"r²SCAN_gap_without_the_coupling_eV": 3.41, "r²SCAN_gap_with_the_coupling_eV": 3.42, "valence_top_at": "near k = (0.15, 0.43, 0.84)", "conduction_bottom_at": "Γ", "valence_spin_splitting_meV": 0, "valence_spin_splitting_coefficient_α_eV_Å": 0, "conduction_spin_splitting_meV": 0, "conduction_spin_splitting_coefficient_α_eV_Å": 0}, "structure": {"cell": {"a": 4.914, "c": 21.681}, "sites": [["Tl", "3a", 0, 0, 0], ["Ac", "3b", 0, 0, 0.5], ["P", "6c", 0, 0, 0.2497], ["O", "6c", 0, 0, 0.1786], ["O", "18f", 0.0185, 0.3086, 0.2704]], "relaxed_in": "r²SCAN", "starting_structure": "a calculated one from the Alexandria database"}, "ground_state": {"method": "r²SCAN", "program": "dft", "energy_above_hull_meV_per_atom": 32, "magnetic_order": "none"}, "notes_on_the_results": {"notes": ["Without the coupling, neither edge is a threefold level that lies clear of the other bands, so no split-off energy is given."]}, "run_times": {"this_property": ["r²SCAN+SOC single point with band energies (12 atoms, 81 k-points, with a search for the band edges over many further k-points): 98 s on 16 vCPUs (Intel Xeon)."]}}